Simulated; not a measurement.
{"formula": "MgAlTiS4", "space_group": "Imma", "property": "electric field gradients and quadrupole couplings", "method": {"name": "r²SCAN", "program": "dft", "known_error": "In our tests on 74 crystals, none a known magnet or with a U, 83 quadrupole couplings lay typically 10% from the measured ones, but small ones can be far off, and in four salts with nearly degenerate d orbitals Fe's Mössbauer splittings were mostly 1.6 to 3 times too large."}, "notes": ["The gradients are for atoms at rest. Vzz is the tensor's principal value of largest size. A coupling is the size of eQVzz/h, for the isotope's tabulated quadrupole moment Q (Stone, IAEA, INDC(NDS)-0833, 2021). A site's number counts its element's sites in the structure's order.", "The gradients are those of the magnetic state, whose order, uneven filling of the orbitals or slight distortion can give a site a gradient or an asymmetry that the structure's symmetry forbids. Where it makes a site's atoms differ, the largest is given. An NQR line leaves out the hyperfine field of that order, which would split it.", "The remaining notes are on the crystal's structure and ground state.", "r²SCAN can choose the wrong magnetic order, or give one to a crystal that really has none."], "caution": "The crystal's structure or ground state is in some doubt; see the notes after the results.", "structure": {"cell": {"a": 7.211, "b": 7.231, "c": 10.476}, "sites": [["Mg", "4e", 0, 0.25, 0.6233], ["Al", "4a", 0, 0, 0], ["Ti", "4c", 0.25, 0.25, 0.25], ["S", "8h", 0, 0.0132, 0.2331], ["S", "8i", 0.226, 0.25, 0.0108]], "relaxed_in": "r²SCAN", "starting_structure": "a calculated one from the Materials Project"}, "values": {"sites": {"Mg": {"Vzz_1e21_V_per_m2": 0.45, "asymmetry": 0.36, "isotope": "25Mg", "quadrupole_coupling_size_MHz": 2.19, "highest_NQR_line_MHz": 0.64}, "Al": {"Vzz_1e21_V_per_m2": -0.35, "asymmetry": 0.65, "Vzz_axis": "along b", "isotope": "27Al", "quadrupole_coupling_size_MHz": 1.24, "highest_NQR_line_MHz": 0.348}, "Ti": {"Vzz_1e21_V_per_m2": 7.12, "asymmetry": 0.63, "isotope": "49Ti", "quadrupole_coupling_size_MHz": 42.5, "highest_NQR_line_MHz": 8.73}, "S1": {"Vzz_1e21_V_per_m2": 1.48, "asymmetry": 0.25, "isotope": "33S", "quadrupole_coupling_size_MHz": 2.48, "highest_NQR_line_MHz": 1.25}, "S2": {"Vzz_1e21_V_per_m2": 2.64, "asymmetry": 0.66, "isotope": "33S", "quadrupole_coupling_size_MHz": 4.43, "highest_NQR_line_MHz": 2.37}}}, "ground_state": {"method": "r²SCAN", "program": "dft", "energy_above_hull_meV_per_atom": 63, "magnetic_order": "antiferromagnetic"}, "notes_on_the_results": {"notes": ["By Löwdin's projections, Al's p orbital along the axis of Vzz holds 0.56 electrons, and the two across it 0.57 each on average. These counts move charge from anions to cations, so they compare only between sites with like neighbours, and to about 0.03 electron. In our tests an imbalance of under 0.2 electron followed the gradient poorly.", "The remaining notes are on the crystal's structure and ground state.", "Calculated moments can open a gap as narrow as this crystal's in one that is really a metal, as r²SCAN's do in TaSe₂, though a real gap may also be wider."]}, "run_times": {"this_property": ["r²SCAN single point with electric field gradients, 2 runs (14 atoms, spin-polarised): 42 s (7×7×7 k-mesh) and 74 s (9×9×9 k-mesh) on 16 vCPUs (AMD EPYC).", "r²SCAN single point (14 atoms, 7×7×7 k-mesh, spin-polarised): 55 s on 16 vCPUs (AMD EPYC).", "Together these used 46 vCPU-minutes."]}}